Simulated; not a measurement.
{"series": "Knocking W, kicked with one shared ligand, off bare W(110), along the normal, after a modification (added F)", "what_changes": "the coverage, and with it the site", "about": "These values are gathered from the members' own records, and the series may have further members that aren't given here. A pair of members is compared in the methods that have both. The methods disagree on it if two put it in opposite orders, each by more than any stated margin, and it's otherwise too close to tell if one is within that margin. Signs are counted likewise. A percentage is null where the mean size is within the margin. Agreement between methods doesn't show that they're right.", "quantities": [{"quantity": "the least kick that takes it off, in eV", "methods_and_checks": ["Molecular dynamics in r²SCAN in VASP, on few k-points, with each threshold found to within 3%. Where surfaces are compared, each has one site, chosen for its few bonds to the host, and beside a foreign atom if any is. It needn't be the easiest site. A group's atoms all get the same velocity, and the threshold for a recoil of just one of them could be quite different. A sample was searched again in other functionals. Three thresholds in r²SCAN were checked against electron-beam damage. A threshold's largest part is the energy to free an atom, which was checked by 24 elements' cohesive energies, without zero-point or spin–orbit terms. In r²SCAN those are a mean of 0.36 eV (6%) off, and the differences between elements 0.51 eV (25%), of which 94% have the right sign. The three thresholds meet the marks that were set beforehand, but those differences miss theirs, of 20%, so a comparison between elemental solids is rough."], "members": [{"member": "1 in the cell, or 1.2 per nm²: WF from atom 48, with 11 bonds to W", "r²SCAN": 11.1}, {"member": "3 in the cell, or 3.5 per nm²: WF from atom 54, with 11 bonds to W", "r²SCAN": 11.4}, {"member": "4 in the cell, or 4.7 per nm²: WF from atom 52, with 12 bonds to F and W", "r²SCAN": 11.4}, {"member": "6 in the cell, or 7.1 per nm²: WF from atom 50, with 12 bonds to F and W", "note": "It probably has to squeeze past another atom.", "r²SCAN": 11.7}, {"member": "9 in the cell, or 10.6 per nm²: WF from atom 50, with 11 bonds to W", "r²SCAN": 10.4}, {"member": "12 in the cell, or 14.2 per nm²: WF from atom 50, with 13 bonds to F and W", "note": "The search was stopped unfinished, for want of computing time. A kick of 11.02 eV took the W off, as WF₂. The threshold may be much lower. Its own record lists doubts."}, {"member": "18 in the cell, or 21.2 per nm²: WF from atom 46, with 11 bonds to F and W", "note": "The search was stopped unfinished, for want of computing time. A kick of 13.33 eV took the W off, as WF₂. The threshold may be much lower. It probably has to squeeze past another atom. Its own record lists doubts."}, {"member": "24 in the cell, or 28.3 per nm²: WF from atom 39, with 11 bonds to F and W", "note": "The search was stopped before any trial had given a result, for want of computing time. It probably has to squeeze past another atom."}]}, {"quantity": "the frozen removal energy, in eV", "methods_and_checks": ["In VASP, on few k-points. The energy to take the kicked atoms far away with every atom frozen, theirs and the slab's, as single points on the r²SCAN structure. The slab and the free atoms are each neutral, and each the lowest that a few starting spins led to. The other methods start from r²SCAN's electronic states, and only rVV10 has long-range dispersion. Nothing relaxes, so it's more than a desorption energy. It can't be measured."], "members": [{"member": "1 in the cell, or 1.2 per nm²: WF from atom 48, with 11 bonds to W", "r²SCAN": 10.25, "r²SCAN+rVV10": 10.7, "PBEsol": 11.39, "RPBE": 9.2}, {"member": "3 in the cell, or 3.5 per nm²: WF from atom 54, with 11 bonds to W", "r²SCAN": 10.57, "r²SCAN+rVV10": 11.04, "PBEsol": 11.67, "RPBE": 9.44}, {"member": "4 in the cell, or 4.7 per nm²: WF from atom 52, with 12 bonds to F and W", "r²SCAN": 9.85, "r²SCAN+rVV10": 10.33, "PBEsol": 10.99, "RPBE": 8.66}, {"member": "6 in the cell, or 7.1 per nm²: WF from atom 50, with 12 bonds to F and W", "r²SCAN": 9.78, "r²SCAN+rVV10": 10.28, "PBEsol": 10.97, "RPBE": 8.58}, {"member": "9 in the cell, or 10.6 per nm²: WF from atom 50, with 11 bonds to W", "r²SCAN": 9.82, "r²SCAN+rVV10": 10.33, "PBEsol": 10.98, "RPBE": 8.58}, {"member": "12 in the cell, or 14.2 per nm²: WF from atom 50, with 13 bonds to F and W", "note": "Its own record lists doubts.", "r²SCAN": 9.21, "r²SCAN+rVV10": 9.74, "PBEsol": 10.33, "RPBE": 7.7}, {"member": "18 in the cell, or 21.2 per nm²: WF from atom 46, with 11 bonds to F and W", "note": "Its own record lists doubts.", "r²SCAN": 9.31, "r²SCAN+rVV10": 9.87, "PBEsol": 10.46, "RPBE": 7.99}, {"member": "24 in the cell, or 28.3 per nm²: WF from atom 39, with 11 bonds to F and W", "r²SCAN": 10.25, "r²SCAN+rVV10": 10.8, "PBEsol": 11.27, "RPBE": 8.68}], "agreement": {"margin": 0.1, "all methods": {"on_each_member's_sign": {"agree": 8, "disagree": 0}, "on_each_pair's_order": {"agree": 20, "disagree": 0, "too_close_to_tell": 8}}, "r²SCAN+rVV10 against r²SCAN": {"on_each_member's_sign": {"agree": 8, "disagree": 0}, "on_each_pair's_order": {"agree": 23, "disagree": 0, "too_close_to_tell": 5}, "mean_difference": 0.506, "mean_absolute_difference_as_percent_of_the_mean_size": 5.1, "mean_absolute_difference_in_changes_between_members_as_percent_of_their_mean_size": 8.5}, "PBEsol against r²SCAN": {"on_each_member's_sign": {"agree": 8, "disagree": 0}, "on_each_pair's_order": {"agree": 23, "disagree": 0, "too_close_to_tell": 5}, "mean_difference": 1.13, "mean_absolute_difference_as_percent_of_the_mean_size": 11.4, "mean_absolute_difference_in_changes_between_members_as_percent_of_their_mean_size": 10.1}, "RPBE against r²SCAN": {"on_each_member's_sign": {"agree": 8, "disagree": 0}, "on_each_pair's_order": {"agree": 20, "disagree": 0, "too_close_to_tell": 8}, "mean_difference": -1.28, "mean_absolute_difference_as_percent_of_the_mean_size": 12.9, "mean_absolute_difference_in_changes_between_members_as_percent_of_their_mean_size": 38.1}}}]}